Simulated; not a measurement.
{"formula": "Zr3GaC2", "space_group": "P6_3/mmc", "property": "relaxed structure and formation energy", "method": {"name": "r²SCAN", "program": "dft", "known_error": "On alloys and other crystals with few anions or none in our tests, it missed measured formation enthalpies by 0.05 eV per atom and volumes by 1.5% on average. Its competing phases and elements may have used any of our builds. Put on one zero, their energies agreed within 0.13 meV per atom in nine of ten, but about one magnetic run in fifty ended in another state."}, "notes": ["A learned potential took the relaxation's first steps, and DFT finished it. No distortion of lower symmetry was looked for, except any that an order of spins or orbitals brings, so the crystal may be unstable against one.", "The hull is built from a list of measured and predicted phases of these elements, in the same method. Most of those were relaxed by a learned potential and then loosely by DFT, which in a few left the potential's cell as it was.", "In our tests the cohesive energies of 22 transition metals missed by 0.4 eV per atom on average, and a compound carries its elements' errors in proportion.", "The states at the Fermi level are averaged over about 0.1 eV.", "A label such as Zr1 counts that element's sites, in the structure's order.", "The formation energy is relative to ω-Zr (lower in r²SCAN than its usual form), α-Ga and graphite.", "Our list of phases has no other structure of this formula, so none was compared."], "values": {"formation_energy_eV_per_atom": -0.917, "energy_above_hull_meV_per_atom": 0, "cohesive_energy_eV_per_atom": 6.77, "band_gap_eV": 0.0, "states_at_fermi_level_per_eV_per_atom": 0.24, "unenhanced_sommerfeld_coefficient_mJ_per_K2_per_mol_of_atoms": 0.57, "density_g_per_cm3": 6.46, "volume_Å3_per_atom": 15.73, "magnetic_order": "none", "dimensions_of_bonding": 3, "is_polar": false, "nearest_neighbours_Å": {"Zr–C": 2.26, "Zr–Ga": 2.98}, "neighbours": {"Zr1": "6 C at 2.39 Å and 12 Zr (6 at 3.24 and 6 at 3.34 Å) [ZrC₆ octahedron]", "Zr2": "3 C at 2.26 Å, 3 Ga at 2.98 Å and 9 Zr (3 at 3.24 and 6 at 3.34 Å)", "Ga": "6 Zr at 2.98 Å", "C": "6 Zr (3 at 2.26 and 3 at 2.39 Å) [CZr₆ octahedron, angles 88 to 95°]"}, "shortest_distances_of_other_pairs_Å": {"Ga–Ga": 3.34}, "lowest_mixture_of_other_formulas": [{"formula": "Zr4GaC3", "space_group": "P6_3/mmc", "share_of_atoms": 0.889, "formation_energy_eV_per_atom": -0.941, "structure_is_from": "OQMD"}, {"formula": "ZrGa", "space_group": "I4_1/amd", "share_of_atoms": 0.111, "formation_energy_eV_per_atom": -0.724, "structure_is_from": "the Materials Project"}], "energy_above_that_mixture_meV_per_atom": 0}, "structure": {"cell": {"a": 3.345, "c": 19.485}, "sites": [["Zr", "2a", 0, 0, 0], ["Zr", "4f", "1/3", "2/3", 0.1333], ["Ga", "2b", 0, 0, 0.25], ["C", "4f", "1/3", "2/3", 0.5726]], "relaxed_in": "r²SCAN", "before_relaxation": {"source": "a calculated one, made by putting other elements into a structure from the Materials Project or the Crystallography Open Database and relaxing it with the learned potential PET-OMat", "space_group": "P6_3/mmc", "cell": {"a": 3.341, "c": 19.56}, "sites": [["Zr", "2a", 0, 0, 0], ["Zr", "4f", "1/3", "2/3", 0.1329], ["Ga", "2b", 0, 0, 0.25], ["C", "4f", "1/3", "2/3", 0.5723]]}}, "notes_on_the_results": {"notes": ["Through its 6 C, Zr1 shares edges with 12 Zr, and corners with 6 Zr (Zr–C–Zr 175°). Through its 3 C, Zr2 shares edges with 3 Zr, and corners with 9 Zr (Zr–C–Zr 95 to 175°). That count leaves out Ga.", "The relaxed crystal is itself among the listed phases, one from Alexandria.", "No lower state came from starting with parallel spins."]}, "run_times": {"relaxation_and_ground_state": ["The learned potential PET-MAD, first guess at the structure, which DFT may not use (12 atoms): 11 s on 4 vCPUs (Intel Xeon).", "r²SCAN single point, 5 runs (12 atoms): from 6 s (242 k-points, light settings) to 23 s (242 k-points, spin-polarised, light settings) on 4 vCPUs, summing to 59 s.", "r²SCAN relaxation (12 atoms, 242 k-points, 5 steps): 8 s on 16 vCPUs (AMD EPYC).", "r²SCAN single point with band energies (12 atoms, 288 k-points, bands at 138 k-points): 8 s on 16 vCPUs (AMD EPYC).", "Together these used 8.9 vCPU-minutes."]}}